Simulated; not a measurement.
{"formula": "Ho2O2S", "space_group": "P-3m1", "property": "Raman spectrum", "method": {"name": "harmonic modes at Γ, from force constants, Born charges and Raman tensors by perturbation theory in r²SCAN, with Placzek's formula for a powder's areas at 532 nm and 300 K, off resonance", "program": "Our DFT code for the Raman tensors, 0.2.0 for the vibrations, the Born charges and the permittivity for the crystal's structure, with our own scripts for the modes, their symmetries and their areas", "known_error": "In our tests on 40 insulators, half of 110 measured Raman lines were met within 1.4%, and nine in ten within 7%; the line of largest area was the one that is measured strongest in 8 of 10 crystals (whose spectra we took from memory), and no efficiency was set against a measured one."}, "notes": ["Strongest means of largest area. Widths aren't calculated, and a narrow line may stand taller.", "Only a few kinds of bond are examined in naming a mode's motion, so it may also stretch others.", "Our tests of these vibrations against measurement had no crystal with a partly filled 4f shell in the core.", "The remaining notes are on the crystal's structure and ground state.", "Ho is calculated as trivalent, with its 4f electrons held in the core, so their moment and levels are left out. Its PAW file is pslibrary's, regenerated with an added f projector that was set by agreement with VASP.", "The gap in r²SCAN is usually too narrow, but the 4f levels that are left out, above all Pr's and Tb's, can really lie inside a wide gap, and make the real one narrower still."], "caution": "Some of these results are doubtful; see the notes after them.", "structure": {"cell": {"a": 3.761, "c": 6.551}, "sites": [["Ho", "2d", "1/3", "2/3", 0.2834], ["O", "2d", "1/3", "2/3", 0.6289], ["S", "1a", 0, 0, 0]], "relaxed_in": "r²SCAN", "starting_structure": "a calculated one from the Materials Project"}, "values": {"lines_allowed_by_symmetry": 4, "strongest_line_cm-1": 107, "strongest_line_percent_of_area": 33, "strongest_line_efficiency_1e-9_per_cm_per_sr": null, "total_efficiency_1e-9_per_cm_per_sr": null, "lines": [{"frequency_cm-1": 107, "symmetry": "Eg", "area_percent_of_strongest": 100, "kinetic_energy_and_motion": "Ho 98%"}, {"frequency_cm-1": 194, "symmetry": "A1g", "area_percent_of_strongest": 45, "kinetic_energy_and_motion": "Ho 99%"}, {"frequency_cm-1": 454, "symmetry": "Eg", "area_percent_of_strongest": 97, "kinetic_energy_and_motion": "O 98%; stretches Ho–O"}, {"frequency_cm-1": 482, "symmetry": "A1g", "area_percent_of_strongest": 59, "kinetic_energy_and_motion": "O 99%; stretches Ho–O"}], "optical_modes_by_where_symmetry_allows_them": {"Raman": "2A1g + 2Eg", "infrared": "2A2u + 2Eu"}, "mean_electronic_permittivity": 4.75}, "ground_state": {"method": "r²SCAN", "program": "our DFT code", "energy_above_hull_meV_per_atom": 0, "magnetic_order_without_4f_moments": "none"}, "notes_on_the_results": {"notes": ["The line at 454 cm⁻¹ is 97% as strong as the strongest, so a small error could make them change places.", "A separate calculation of its harmonic spectrum, by frozen waves, found no imaginary mode at its own wavevectors.", "The structure was relaxed with older ones, and in this build has forces of up to 0.29 eV/Å. The vibrations, the Born charges and the permittivity have the older ones too. That build's file for Ho also holds the 4f electrons in the core, which may make the lines too weak, so their efficiencies have no value. It would give slightly different vibrations and structure, which could change the weaker lines' areas, but all the values are for the printed structure.", "The remaining notes are on the crystal's structure and ground state.", "Learned potentials relaxed some other structures of this formula and put them higher, and DFT didn't calculate them, so one may still be lower."]}, "run_times": {"this_property": ["Our DFT code, r²SCAN DFPT Γ-point phonons, permittivity and Born charges with their ground state (5 atoms, 144 k-points, 144-point k-mesh for the field's response in a reduced basis, 400-point k-mesh for the sum of the electric susceptibility): 82 s on 4 vCPUs (AMD EPYC).", "Our DFT code, r²SCAN DFPT Raman tensors and χ⁽²⁾ with their ground state (5 atoms, 48 k-points, further k-points of its own for the field's response): 21 s on 16 vCPUs (Intel Xeon).", "Together these used 11 vCPU-minutes."]}}